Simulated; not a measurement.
{"formula": "La2Co3RhAs4", "space_group": "P-4m2", "property": "magnetic ground state among collinear orders", "method": {"name": "r²SCAN", "program": "dft", "known_error": "On metals of V to Ni other than oxides and halides in our tests, it told rightly whether a magnet has a net moment or is an antiferromagnet in 82 of 96, made strong magnets' net moments 14% too large on average, and gave moments to 13 of 22 that have no magnetic order. Its competing phases and elements may have used any of our builds. Put on one zero, their energies agreed within 0.13 meV per atom in nine of ten, but about one magnetic run in fifty ended in another state."}, "notes": ["The moments are spins alone, and a site's is that within a sphere whose radius is about 0.4 of its atom's shortest bond.", "A label such as Co1 counts that element's sites, in the structure's order.", "r²SCAN puts the magnetic metals Cr, Fe and Co too low in energy beside many of their compounds, so one that has been made can seem unstable, most of all where that element is among its competing phases.", "Plain r²SCAN's moments in the antiferromagnetic metals that we tested were about right where the measured ones are large, but 1 to 2 μB too high where those are about 2 μB or less. Plain r²SCAN also gives moments, small or large, to many metals that have no magnetic order."], "caution": "Some of these results are doubtful; see the notes after them.", "structure": {"cell": {"a": 4.245, "c": 9.517}, "sites": [["La", "2g", 0, 0.5, 0.2565], ["Co", "1a", 0, 0, 0], ["Co", "2g", 0, 0.5, 0.6082], ["Rh", "1b", 0.5, 0.5, 0], ["As", "1c", 0.5, 0.5, 0.5], ["As", "1d", 0, 0, 0.5], ["As", "2g", 0, 0.5, 0.861]], "relaxed_in": "r²SCAN", "starting_structure": "a calculated one from the Alexandria database"}, "values": {"magnetic_order": "antiferromagnetic", "kind_of_order_is_decided_in_this_method": true, "net_moment_μB_per_formula_unit": 0.0, "site_moments_μB": {"Co1": [1.48, -1.48]}, "list_of_orders": [{"order": "the ground state's order (spins opposed in all of the Co1–Co1 pairs at 4.25 Å and all at 9.50 Å)", "energy_meV_per_magnetic_atom": -35}, {"order": "spins opposed in all of the Co1–Co1 pairs at 4.25 Å and half at 9.50 Å", "energy_meV_per_magnetic_atom": -33}, {"order": "spins opposed in all of the Co1–Co1 pairs at 4.25 Å and none at 9.50 Å", "energy_meV_per_magnetic_atom": -31}, {"order": "spins opposed in none of the Co1–Co1 pairs at 4.25 Å and all at 9.50 Å", "energy_meV_per_magnetic_atom": -0.6}, {"order": "parallel spins", "energy_meV_per_magnetic_atom": 0}]}, "ground_state": {"method": "r²SCAN", "program": "dft", "energy_above_hull_meV_per_atom": 72}, "notes_on_the_results": {"notes": ["By their coarse meshes of k-points, the list's energies can be several meV off.", "Spins are opposed in all of the Co1–Co1 pairs at 4.25 Å and in none at 6.00 Å. The spins form alternating (111) layers, 2.9 Å apart.", "This is the lowest state found from eight collinear starts. The list's distances and energies, per magnetic atom, are from rougher runs with fewer k-points, on the structure relaxed from parallel spins. With the two compared states relaxed and with the full k-points, this state lies 39 meV per magnetic atom below parallel spins. The list leaves out further states, from +37 up. The atoms that count as magnetic here are 1/3 of the Co."]}}